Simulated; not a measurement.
{"formula": "Sr4Cu2Fe3O8Se2", "space_group": "I4/mmm", "property": "electric field gradients and quadrupole couplings", "method": {"name": "r²SCAN", "program": "dft", "known_error": "In our tests on 74 crystals, none a known magnet or with a U, 83 quadrupole couplings lay typically 10% from the measured ones, but small ones can be far off, and in four salts with nearly degenerate d orbitals Fe's Mössbauer splittings were mostly 1.6 to 3 times too large."}, "notes": ["The gradients are for atoms at rest. Vzz is the tensor's principal value of largest size. A coupling is the size of eQVzz/h, for the isotope's tabulated quadrupole moment Q (Stone, IAEA, INDC(NDS)-0833, 2021). A site's number counts its element's sites in the structure's order.", "The remaining notes are on the crystal's structure and ground state.", "r²SCAN binds monovalent Cu in oxides too weakly against divalent Cu and the metal, by about 0.1 eV for each Cu atom in our test against measurement. So it makes Cu₂O unstable against CuO and Cu, though the real one is stable.", "Without a U, r²SCAN can turn an insulating oxide or halide with moments into a metal.", "r²SCAN can give a metal moments that are too large, or that the real one lacks, and can choose the wrong order."], "caution": "Some of these results are doubtful; see the notes after them.", "values": {"sites": {"Sr1": {"Vzz_1e21_V_per_m2": -0.33, "asymmetry": 0.39, "isotope": "87Sr", "quadrupole_coupling_size_MHz": 2.42, "highest_NQR_line_MHz": 0.399}, "Sr2": {"Vzz_1e21_V_per_m2": 1.71, "asymmetry": 0.49, "isotope": "87Sr", "quadrupole_coupling_size_MHz": 12.6, "highest_NQR_line_MHz": 2.06}, "Cu": {"Vzz_1e21_V_per_m2": 1.39, "asymmetry": 0.0, "Vzz_axis": "along c", "isotope": "63Cu", "quadrupole_coupling_size_MHz": 7.39, "highest_NQR_line_MHz": 3.69}, "Fe1": {"Vzz_1e21_V_per_m2": -2.93, "asymmetry": 0.0}, "Fe2": {"Vzz_1e21_V_per_m2": 2.75, "asymmetry": 0.0}, "O1": {"Vzz_1e21_V_per_m2": 8.68, "asymmetry": 0.09, "isotope": "17O", "quadrupole_coupling_size_MHz": 5.37, "highest_NQR_line_MHz": 1.61}, "O2": {"Vzz_1e21_V_per_m2": 5.83, "asymmetry": 0.0, "isotope": "17O", "quadrupole_coupling_size_MHz": 3.61, "highest_NQR_line_MHz": 1.08}, "O3": {"Vzz_1e21_V_per_m2": 5.73, "asymmetry": 0.88, "isotope": "17O", "quadrupole_coupling_size_MHz": 3.55, "highest_NQR_line_MHz": 0.958}, "Se": {"Vzz_1e21_V_per_m2": -2.46, "asymmetry": 0.01}}}, "structure": {"cell": {"a": 3.896, "c": 36.241}, "sites": [["Sr", "4e", 0, 0, 0.3426], ["Sr", "4e", 0, 0, 0.4483], ["Cu", "4d", 0, 0.5, 0.25], ["Fe", "2a", 0, 0, 0], ["Fe", "4e", 0, 0, 0.1061], ["O", "4c", 0, 0.5, 0], ["O", "4e", 0, 0, 0.0552], ["O", "8g", 0, 0.5, 0.117], ["Se", "4e", 0, 0, 0.2083]], "relaxed_in": "r²SCAN", "starting_structure": "a calculated one from the Open Quantum Materials Database"}, "ground_state": {"method": "r²SCAN", "program": "dft", "energy_above_hull_meV_per_atom": 3, "magnetic_order": "ferrimagnetic"}, "notes_on_the_results": {"notes": ["At Cu, a coarser mesh of k-points changes the gradient by 6%.", "Among the atoms of Cu, Vzz lies along 2 different directions.", "By Löwdin's projections, Cu's d orbitals hold 9.78 electrons, and dxy + dx²−y² − (dxz + dyz)/2 − dz² is +0.05, with z along the axis of Vzz. These counts move charge from anions to cations, so they compare only between sites with like neighbours, and to about 0.03 electron. A positive imbalance makes Vzz more positive, but uneven p orbitals, which aren't counted, often outweigh it.", "At Sr1, Sr2, Fe1, Fe2, O1, O2, O3 and Se, a coarser mesh of k-points may change the gradient by up to a quarter, or by 0.04 × 10²¹ V/m² where it is small.", "The gradients are those of the magnetic state, whose order, uneven filling of the orbitals or slight distortion can give a site a gradient or an asymmetry that the structure's symmetry forbids. Where it makes a site's atoms differ, the largest is given. Vzz runs from −2.93 to −2.30 at Fe1, from +1.74 to +2.75 at Fe2, from +5.01 to +5.83 at O2 and from −2.46 to −2.29 at Se. An NQR line leaves out the hyperfine field of that order, which would split it.", "Where the asymmetry is near 1, Vzz's sign and axis say little.", "The remaining notes are on the crystal's structure and ground state.", "In its magnetic order, a distortion shifts atoms by up to 0.07 Å, which is averaged out in the structure that is given."]}, "run_times": {"this_property": ["r²SCAN single point with electric field gradients, 2 runs (38 atoms, spin-polarised): 2.0 min (112 k-points) and 2.9 min (196 k-points) on 16 vCPUs (AMD EPYC).", "r²SCAN single point (38 atoms, 168 k-points, spin-polarised): 3.0 min on 16 vCPUs (AMD EPYC).", "Together these used 2.1 vCPU-hours."]}}